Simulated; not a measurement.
{"formula": "Ca2Pt2O7", "space_group": "Fd-3m", "property": "plasma frequency and Fermi velocity", "method": {"name": "r²SCAN", "program": "The DFT code and BoltzTraP2 26.3.1", "known_error": "In our tests on 28 metals, its plasma frequencies missed the measured ones by 13% in the median and were mostly too high, most of all in the magnets Fe and FeSn, at 1.7 and 2.6 times the measured."}, "notes": ["BoltzTraP2 interpolated the bands from 35 irreducible k-points. The sums over the Fermi surface are at 300 K, without spin–orbit coupling. The plasma frequency is Drude's, unscreened. All electrons are taken to have one mean free path λ, which isn't calculated. Correlations that make electrons heavier are left out.", "These are the figures of the magnetic order that is given, and can change much with that order.", "The remaining notes are on the crystal's structure and ground state.", "Without a U, r²SCAN can turn an insulating oxide or halide with moments into a metal.", "The magnetic orders were compared without spin–orbit coupling, which is strong on Pt, and can change which is lowest.", "r²SCAN can give a metal moments that are too large, or that the real one lacks, and can choose the wrong order."], "caution": "The crystal's structure or ground state is in some doubt; see the notes after the results.", "values": {"plasma_frequency_eV": 1.42, "rms_fermi_velocity_1e5_m_per_s": 1.32, "resistivity_times_mean_free_path_1e-16_ohm_m2": 40.0, "spin_polarisation_of_current_percent": -97}, "structure": {"origin_choice": 2, "cell": {"a": 10.218}, "sites": [["Ca", "16c", 0, 0, 0], ["Pt", "16d", 0.5, 0.5, 0.5], ["O", "8a", 0.125, 0.125, 0.125], ["O", "48f", 0.4213, 0.125, 0.125]], "relaxed_in": "r²SCAN", "starting_structure": "a calculated one from the Alexandria database"}, "ground_state": {"method": "r²SCAN", "program": "dft", "energy_above_hull_meV_per_atom": 39, "magnetic_order": "ferromagnetic"}, "notes_on_the_results": {"notes": ["The mean plasma frequency is 0.16 eV for the majority spin and 1.41 eV for the minority spin, which add in squares. In these sums the two spins have 0.03 and 0.51 states per eV and atom, with root-mean-square velocities of 0.68 and 1.34 × 10⁵ m/s. With one relaxation time, the current's spin polarisation is 97%, in favour of the minority spin.", "The remaining notes are on the crystal's structure and ground state.", "The Pt ions lie on a symmetry axis and, by a rough count from the net moment, may have their d level partly filled. Uniform strains that split it led to no clearly lower state, but no run started from a Jahn–Teller distortion that alternates from ion to ion. So r²SCAN could have missed a gap that needs such a distortion, or an order of the orbitals or charges."]}, "run_times": {"this_property": ["r²SCAN single point with band energies, 3 runs (22 atoms, 432 k-points, spin-polarised): from 11 s (bands at 20 k-points) to 43 s (bands at 320 k-points) on 16 vCPUs (AMD EPYC), summing to 73 s.", "BoltzTraP2, band interpolation and Boltzmann transport, 2 runs (22 atoms, 16 bands): 5 s (20 irreducible k-points) and 5 s (35 irreducible k-points) on 4 vCPUs (AMD EPYC).", "Together these used 20 vCPU-minutes."]}}